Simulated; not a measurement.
{"formula": "Sn2TeS3", "space_group": "C2/m", "property": "doping limits", "method": {"name": "r²SCAN+rVV10 supercells of the charged native defects, at one k-point, corrected for their size, and set against HSE06's band edges", "program": "VASP 6.6.1, with our DFT code for the band edges and the permittivity, and pydefect 0.10.1 for the correction", "known_error": "Where two crystals' limits differed by 0.75 eV or more, the one with the lower value had reached the higher measured carrier density in 26 of 26 p-type pairs, mostly against three oxides, and 36 of 47 n-type ones, and in wide gaps the limits can be too hopeful by 0.7 eV or more."}, "notes": ["The limits are from vacancies of Sn, Te and S; interstitial Sn, Te and S; the antisites S on Sn, Te on Sn, Sn on S and Sn on Te. Net charges are in brackets, with any spin. With its electrons paired, each is taken at its usual charges. Unpaired electrons are tried where one of those states has a level for them. A listed state needn't be the defect's stable one anywhere in the gap, and at a high charge may include carriers that the host traps beside it. The supercell has 48 atoms, and its images lie 11.8 Å apart. There, at one mean-value k-point, away from Γ, VASP relaxed 39 defect structures with PBEsol, and then, with r²SCAN+rVV10, each defect's best at each charge that it held. A relaxation stops, often at its first step in the second functional, once it is predicted to gain under 4 meV more in the first or 8 meV in the second, and that gain is counted. One that runs out of steps may have up to 50 meV left. The size correction (after Kumagai and Oba) uses a static permittivity of 8 to 20 by axis.", "A limit is the Fermi level at which the first of these native defects costs nothing, and says nothing of whether a dopant dissolves or is shallow.", "The remaining notes are on the crystal's structure and ground state.", "Without spin–orbit coupling, a narrow gap in r²SCAN+rVV10 of a compound of Sb, Te, Hg or Tl can be too wide as well as too narrow."], "caution": "The crystal's structure or ground state is in some doubt; see the notes after the results.", "values": {"host_band_gap_eV": 1.06, "p_type_limit_above_valence_band_eV": 0.44, "n_type_limit_below_conduction_band_eV": -0.85, "growth_for_these_limits": "the only one that competing phases leave"}, "structure": {"cell": {"a": 12.514, "b": 7.539, "c": 9.026, "beta": 133.59}, "sites": [["Sn", "4g", 0, 0.2456, 0], ["Sn", "4i", 0.2509, 0, 0.4963], ["Te", "4i", 0.4339, 0, 0.1658], ["S", "4i", 0.0287, 0, 0.8306], ["S", "8j", 0.2196, 0.2469, 0.6673]], "relaxed_in": "r²SCAN+rVV10", "starting_structure": "a calculated one from the Open Quantum Materials Database"}, "ground_state": {"method": "r²SCAN+rVV10", "program": "our DFT code", "energy_above_hull_meV_per_atom": 40, "magnetic_order": "none"}, "notes_on_the_results": {"notes": ["Aligned by the mean electrostatic potential, HSE06's valence-band top lies 0.23 eV below r²SCAN+rVV10's, and its conduction-band bottom 0.15 eV above r²SCAN+rVV10's, whose gap is 0.67 eV with the supercell's settings. These values leave out spin–orbit coupling, which hardly changes the ground state's gap. The chemical potentials are bounded by the crystal's competing phases, calculated in our DFT code with r²SCAN+rVV10 at 0 K. Any lower form of its own formula is ignored. These energies put the crystal 40 meV per atom above its competing phases of other formulas, so it is taken as level with them, which narrows the chemical potentials' range or fixes them.", "p-type limit: 0.44 eV, counted from the valence-band top into the gap. With the Fermi level there, interstitial Sn (2+) costs nothing. This is with chemical potentials, counted from the elements at 0 K, of −0.59 eV for Sn, 0.00 eV for Te and −0.49 eV for S, in equilibrium with elemental Te, solid SnS₂ from the Materials Project and solid Sn₃Te₄ from Alexandria. The limit depends on how stable solid Sn₃Te₄ really is, for which only a predicted structure was used.", "In that growth, with the Fermi level at the valence-band top, the formation energies, in the order in which the donors would pin it, are −0.87 eV for interstitial Sn (2+), −0.95 eV for interstitial Sn (3+, spin 1/2), −1.07 eV for interstitial Sn (4+), −0.39 eV for the S vacancy (2+), −0.34 eV for the Te vacancy (2+), 0.30 eV for the S vacancy (+, spin 1/2) and 2.09 eV for S on Sn (2+). Interstitial Sn (2+) has 6 S at 2.80 Å.", "n-type limit: −0.85 eV, counted from the conduction-band bottom into the gap, and so inside the band. Only with the Fermi level there would interstitial S (2−) cost nothing. This is in the same growth. The limit depends on how stable solid Sn₃Te₄ really is, for which only a predicted structure was used.", "In that growth, with the Fermi level at the conduction-band bottom, the formation energies, in the order in which the acceptors would pin it, are 1.71 eV for interstitial S (2−), 3.95 eV for the Sn vacancy (4−) and 2.62 eV for the Sn vacancy (2−). Where a defect costs more at a greater charge, by these energies it never takes that charge with the Fermi level in the gap. Interstitial S (2−) has 1 S at 1.96 Å.", "Te on Sn (2+) and Te on Sn (+) are left out, since each doesn't hold that charge here, and takes electrons from the valence band or from distant atoms. The S vacancy (2−), the S vacancy (−), the Te vacancy (2−), the Te vacancy (−), the Sn vacancy (3−), the Sn vacancy (−), interstitial S (−), interstitial Te (2−), interstitial Te (−), Sn on S (2−), Sn on S (−), Sn on Te (2−) and Sn on Te (−) are left out, since each doesn't hold that charge here, and gives electrons to the conduction band or to distant atoms. Whether a defect holds a charge was tested only in PBEsol or r²SCAN, so a state that is left out might be held with the Fermi level between r²SCAN's band edge and HSE06's. The n-type limit lies beyond r²SCAN's own band edge, so such a state could pin the Fermi level sooner. A hole or an electron in a wide orbital that is made of a band's own states is taken to move with that band's edge from r²SCAN to HSE06. The formation energies above include that change, which is 0.15 eV for the S vacancy (+, spin 1/2), 0.30 eV for the Sn vacancy (4−), 0.30 eV for the Sn vacancy (2−) and 0.30 eV for interstitial S (2−). Far inside a band, a charge state that wasn't calculated can form first. So may one that the defect doesn't hold at the band's edge. Such a limit can therefore be too hopeful, by up to about 1 eV.", "The remaining notes are on the crystal's structure and ground state.", "The crystal's relaxation moved far from the starting structure.", "The crystal's relaxation began in space group P-1 with 12 atoms in the primitive cell, and ended within 0.03 Å of the higher symmetry of space group C2/m."]}, "run_times": {"this_property": ["Our DFT code, r²SCAN single point (12 atoms, 36 k-points): 10 s on 4 vCPUs (AMD EPYC).", "Our DFT code, r²SCAN single point (12 atoms, 5×5×5 k-mesh): 8 s on 16 vCPUs (AMD EPYC).", "Our DFT code, r²SCAN single point with band energies, 2 runs (12 atoms, 80 k-points): 12 s (bands at 53 k-points) and 18 s (bands at 247 k-points) on 16 vCPUs (AMD EPYC).", "Our DFT code, r²SCAN single point with band energies (12 atoms, 4×4×4 k-mesh, bands at 4 k-points): 14 s on 4 vCPUs (AMD EPYC).", "Our DFT code, HSE06 single point with band energies (12 atoms, 4×4×4 k-mesh, bands at 4 k-points): 2.6 min on 32 vCPUs (Intel Xeon).", "Our DFT code, r²SCAN DFPT Γ-point phonons, permittivity and Born charges with their ground state (12 atoms, 80 k-points, further k-points of its own for the field's response): 73 s on 16 vCPUs (AMD EPYC).", "pydefect, finite-size charge corrections, 49 runs: 2 to 3 s each on 4 vCPUs, summing to 1.7 min.", "Its runs, timed or not, include those on the perfect crystal, and any on an element, but not those behind its hull of competing phases."]}}